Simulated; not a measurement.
{"formula": "Cu2GaAlTe4", "space_group": "I-4", "property": "Bader charges", "method": {"name": "r²SCAN+rVV10, with Bader's analysis of the density", "program": "our DFT code", "known_error": "In our tests on over 100 crystals, our DFT code's and VASP's mean charges of an element differed by 0.01 e in the median, and by about 0.3 e at most, in perchlorates, where our DFT code's match a calculation with all the electrons."}, "notes": ["A Bader charge is not an oxidation state: in a salt it's usually smaller, and in an alloy it also counts how the atoms share the space.", "Our own script averages the atoms' charges, and gives any maximum of the density on a bond between two like atoms of a non-metal or metalloid to those atoms.", "The values leave out spin–orbit coupling.", "The remaining notes are on the crystal's structure and ground state.", "r²SCAN+rVV10 puts Cu's and Ag's filled d levels too high, so such a compound's gap is typically 0.6 to 1.1 eV too narrow, and can close.", "With spin–orbit coupling a gap in r²SCAN+rVV10 is usually too narrow, so it needn't be nearer the real one than the gap without."], "values": {"mean_charges_e": {"Cu": 0.21, "Ga": 0.69, "Al": 1.97, "Te": -0.77}, "mean_basin_volumes_Å3": {"Cu": 16.8, "Ga": 18.1, "Al": 8.7, "Te": 38.8}}, "structure": {"cell": {"a": 6.009, "c": 11.951}, "sites": [["Cu", "2a", 0, 0, 0], ["Cu", "2c", 0, 0.5, 0.25], ["Ga", "2b", 0, 0, 0.5], ["Al", "2d", 0, 0.5, 0.75], ["Te", "8g", 0.2395, 0.2497, 0.1253]], "relaxed_in": "r²SCAN+rVV10", "starting_structure": "a calculated one from the Open Quantum Materials Database"}, "ground_state": {"method": "r²SCAN+rVV10", "program": "our DFT code", "energy_above_hull_meV_per_atom": 1, "magnetic_order": "none"}, "run_times": {"this_property": ["Our DFT code, r²SCAN+rVV10 single point with Bader charges (8 atoms, 200 k-points): 57 s on 4 vCPUs (Intel Xeon)."]}}